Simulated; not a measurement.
{"formula": "LiMgVO4", "space_group": "Cmcm", "property": "refractive index and optical absorption", "method": {"name": "r²SCAN by independent particles, moved to HSE06's gap, without excitons, local fields, phonons or spin–orbit coupling", "program": "dft", "known_error": "In our tests on 54 crystals with direct gaps over 1.2 eV, it missed the refractive index measured below the gap by 3% on average, while Abbe numbers were about a quarter too high, and absorption near the edge was often only half the measured."}, "notes": ["The onsets share the error of HSE06's gap. In our tests on 35 oxides of early transition metals to which it gave over 4 eV, HSE06's gap was always wider than the measured one, mostly an edge of absorption, by 1.0 eV on average.", "Coordinates of k are in the reciprocal axes of the conventional cell.", "The remaining notes are on the crystal's structure and ground state.", "In a chromate or an alkali metal's vanadate, the gap in r²SCAN can be too wide, as four were by 15 to 23% in our tests."], "structure": {"cell": {"a": 5.624, "b": 8.571, "c": 6.216}, "sites": [["Li", "4c", 0, 0.3376, 0.25], ["Mg", "4a", 0, 0, 0], ["V", "4c", 0, 0.6455, 0.25], ["O", "8f", 0, 0.241, 0.5298], ["O", "8g", 0.2448, 0.5199, 0.25]], "relaxed_in": "r²SCAN", "starting_structure": "a measured one from the Crystallography Open Database"}, "values": {"refractive_index_at_long_wavelengths": 1.94, "electronic_permittivity": 3.76, "refractive_index_at_589_nm": 1.98, "refractive_index_at_589_nm_by_polarisation": {"along a": 1.94, "along b": 2.01, "along c": 2.0}, "birefringence_at_long_wavelengths": 0.075, "birefringence_at_589_nm": 0.08, "abbe_number": 29, "onset_of_direct_absorption_at_1_per_μm_eV": 5.23, "onset_above_band_gap_eV": 0.16, "onset_of_direct_absorption_at_10_per_μm_eV": 5.37, "direct_absorption_at_589_nm_per_μm": 0, "efficiency_of_an_ideal_solar_cell_0.5_μm_thick_by_direct_absorption_percent": 0.0}, "ground_state": {"method": "r²SCAN", "program": "dft", "energy_above_hull_meV_per_atom": 0, "magnetic_order": "none"}, "notes_on_the_results": {"notes": ["Every transition is moved up by 1.26 eV, which makes the least direct gap 5.22 eV, as in HSE06. The band gap in HSE06 is 5.06 eV, and without phonons nothing is absorbed between the two.", "The transition across r²SCAN's least direct gap, at the zone-boundary point k = (0, 1, 0), is weak: its Kane energy 2|p|²/m is 0.62 eV, as a mean over polarisations (0.00 along a, 0.00 along b and 1.8 along c). The first transition at that point whose mean Kane energy is 1 eV or more lies 1.04 eV higher.", "Some polarisation reaches 1 per μm at 5.22 eV, and at 5.31 eV all of them do, a spread of 0.09 eV. By axis, it is first reached at 5.28 eV along a, 5.31 eV along b and 5.22 eV along c.", "Up to 12 eV, the mean ε₂, smoothed, has peaks of 6.4 at 6.1 eV, 6.0 at 7.7 eV and 6.7 at 9.2 eV."]}, "run_times": {"this_property": ["HSE06 single point with band energies (14 atoms, 45 k-points, bands at 5 k-points): 13 s on 16 vCPUs (AMD EPYC).", "r²SCAN single point with independent-particle optics, 2 runs (14 atoms, 128 k-points): 12 s (1 k-point for the optics, 33 empty bands) and 3.1 min (46 empty bands) on 4 vCPUs (AMD EPYC).", "Together these used 17 vCPU-minutes."]}}